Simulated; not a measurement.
{"formula": "C13H11ClCuN3", "space_group": "Cmc2_1", "property": "refractive index and optical absorption", "method": {"name": "r²SCAN+rVV10 by independent particles, moved to HSE06's gap, without excitons, local fields, phonons or spin–orbit coupling", "program": "dft", "known_error": "In our tests on 54 crystals with direct gaps over 1.2 eV, it missed the refractive index measured below the gap by 3% on average, while Abbe numbers were about a quarter too high, and absorption near the edge was often only half the measured."}, "notes": ["Local fields would lower the index and the absorption most for light polarised perpendicular to its chains.", "The onsets share the error of HSE06's gap. In our tests on 80 compounds of Cu or Ag, HSE06 missed the measured gap by 0.35 eV on average, and was usually too narrow.", "Coordinates of k are in the reciprocal axes of the conventional cell.", "The remaining notes are on the crystal's structure and ground state.", "r²SCAN binds monovalent Cu in halides too weakly against divalent Cu and the metal, by 0.3 to 0.5 eV for each Cu atom in our tests against measurement. So it makes the real CuCl, CuBr and CuI unstable, and halides with less Cu too stable.", "r²SCAN+rVV10 puts Cu's and Ag's filled d levels too high, so such a compound's gap is typically 0.6 to 1.1 eV too narrow, and can close."], "structure": {"cell": {"a": 13.833, "b": 11.519, "c": 7.121}, "sites": [["Cu", "4a", 0, 0.1105, 0.0022], ["C", "4a", 0, 0.4906, 0.2332], ["C", "8b", 0.0852, 0.3202, 0.1176], ["C", "8b", 0.0874, 0.4351, 0.196], ["C", "8b", 0.1724, 0.263, 0.0785], ["C", "8b", 0.1789, 0.4867, 0.2321], ["C", "8b", 0.2371, 0.0699, 0.6915], ["C", "8b", 0.2392, 0.1837, 0.6115], ["N", "4a", 0, 0.2661, 0.0797], ["N", "8b", 0.1537, 0.2384, 0.5751], ["H", "4a", 0, 0.4219, 0.7903], ["H", "8b", 0.0964, 0.1861, 0.5489], ["H", "8b", 0.157, 0.3093, 0.4917], ["H", "8b", 0.1699, 0.1766, 0.0172], ["H", "8b", 0.1676, 0.0297, 0.7197], ["H", "8b", 0.1805, 0.4268, 0.7925], ["Cl", "4a", 0, 0.054, 0.3749]], "relaxed_in": "r²SCAN+rVV10", "starting_structure": "a measured one from the Crystallography Open Database"}, "values": {"refractive_index_at_long_wavelengths": 2.05, "electronic_permittivity": 4.19, "refractive_index_at_589_nm": 2.23, "refractive_index_at_589_nm_by_polarisation": {"along a": 2.81, "along b": 2.03, "along c": 1.7}, "birefringence_at_long_wavelengths": 0.818, "birefringence_at_589_nm": 1.103, "abbe_number": null, "onset_of_direct_absorption_at_1_per_μm_eV": 2.77, "onset_above_band_gap_eV": 0.29, "onset_of_direct_absorption_at_10_per_μm_eV": 3.19, "direct_absorption_at_589_nm_per_μm": 0, "efficiency_of_an_ideal_solar_cell_0.5_μm_thick_by_direct_absorption_percent": 8.6}, "ground_state": {"method": "r²SCAN+rVV10", "program": "dft", "energy_above_hull_meV_per_atom": 166, "magnetic_order": "none"}, "notes_on_the_results": {"notes": ["Every transition is moved up by 1.00 eV, which makes the least direct gap 2.51 eV, as in HSE06. The band gap in HSE06 is 2.47 eV, and without phonons nothing is absorbed between the two.", "The transition across r²SCAN+rVV10's least direct gap, at a point near k = (0.5, 0, 0), is forbidden or nearly so: its Kane energy 2|p|²/m is under 0.01 eV. The first transition at that point whose mean Kane energy is 1 eV or more lies 0.81 eV higher.", "Some polarisation reaches 1 per μm at 2.51 eV, and at 2.81 eV all of them do, a spread of 0.30 eV. By axis, it is first reached at 2.81 eV along a, 2.54 eV along b and 2.51 eV along c. In between, the strongest absorption falls back to 1.1 per μm, at 2.55 eV.", "Up to 10 eV, the mean ε₂, smoothed, has peaks of 11 at 3.5 eV, 4.3 at 4.7 eV, 2.3 at 7.0 eV and 2.5 at 8.8 eV.", "The mean index rises by 0.2186 from 656 to 486 nm, for an Abbe number of 5.6, which doesn't count, since the crystal absorbs at or near those wavelengths.", "Sunlight (AM1.5G) offers 6.5 mA/cm² above the band gap of 2.47 eV, of which a film 500 nm thick on a mirror, with no reflection at its front, absorbs 4.3. With only the radiative loss of a perfect absorber with that gap, a film's efficiency would be 8.6%.", "The remaining notes are on the crystal's structure and ground state.", "Its volume ends 5% smaller than in the measured structure from which it began. The calculation leaves out thermal and zero-point expansion."]}, "run_times": {"this_property": ["HSE06 single point with band energies (58 atoms, 16 k-points, bands at 2 k-points): 60 s on 32 vCPUs (AMD EPYC).", "r²SCAN+rVV10 single point with independent-particle optics, 2 runs (58 atoms, 36 k-points): 36 s (1 k-point for the optics, 75 empty bands) and 8.8 min (139 empty bands) on 16 vCPUs (AMD EPYC).", "Together these used 3.1 vCPU-hours."]}}